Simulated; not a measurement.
{"subject": "Diffusion of one S adatom on bare TiN(100)", "series": ["Adatoms on bare TiN(100), in which the adatom changes", "S adatoms on bare faces of compounds and semiconductors, in which the substrate changes"], "substrate": "The cell has Ti₃₆N₃₆ and one adatom, in 8.96 × 8.96 Å at 90°, and is 21.9 Å high. The slab was cut from the bulk crystal, with 4 atomic layers. The lowest 2 are held at the bulk's places. Its lattice constants are r²SCAN+rVV10's. The clean slab was relaxed in each semilocal method, also from one random shake, which found nothing lower by over 0.02 eV.", "method": {"r²SCAN+rVV10": "Plane-wave PAW in the DFT code, with a cutoff of 510 eV (the middle of a smooth one), 4 × 4 k-points shifted off Γ, Gaussian smearing of 0.15 eV extrapolated to zero, and a dipole correction. Sites and saddles were run without spin, unless a test of each found a lower magnetic state. Each site and saddle is converged to 0.03 eV/Å on DFT's own forces, and each saddle's DFT curvature along its path is negative or nearly zero, unless a doubt says otherwise. Forces had an SCF tolerance of 1e-6 eV an atom, which is looser than the default. Each energy had the default, and the program's search for lower electronic states.", "rev-vdW-DF2": "Converged in the same way in the same cell, with a cutoff of 510 eV. r²SCAN+rVV10's points didn't give its barriers, so it had a search of its own, from those paths.", "RPBE": "Converged in the same way in the same cell, with a cutoff of 510 eV. Its points began at r²SCAN+rVV10's, and it had no search of its own for other sites or paths.", "search": "The learned potential PET-MAD-S v1.6.0, corrected to this case's 10 r²SCAN+rVV10 points, proposed the structures. From 6 unlike places it found 3 sites and traced 2 paths between sites. Exchange with the surface's atoms isn't covered. Every energy here is DFT's, but which sites a saddle joins, and the stability of each point in other directions, rest on that corrected potential.", "left_out": "The energies have no zero-point or thermal part, and no spin–orbit coupling. The cell is neutral, and the surface has no defects but those named."}, "known_errors": ["Against 87 measured barriers on flat faces, mostly of metals, r²SCAN+rVV10's median error is 26% (0.08 eV), more often too high than too low, which misses our mark of 20%. Between cases that share an adatom or a substrate and differ by over 0.1 eV, it has the right order in 169 of 186 pairs, with a mean error of 47% of the mean difference. The measurements have errors too, and those of different laboratories sometimes differ severalfold. Only 9 of them aren't on metals (Ge(001), Si(001), TiO2(110), graphene), and there the median error is 31% (0.09 eV), or 26% in PBEsol.", "Against 26 measured adsorption energies of metal atoms, nearly all on metals, r²SCAN+rVV10's median error is 26% (0.53 eV; always guessing the measured median gives 15%), and it binds too strongly in 21. That misses our mark of 10%.", "A harder search from other starts, begun on another potential, was made for 19 random cases of this sort (4 slower ones, on the less symmetric faces above all, had not ended, and may do worse). It changed 1 of 18 barriers by over 0.03 eV (+0.12 eV), and 3 more had a value in only one of the searches. Rearranged structures are only met by chance, and it met one over 0.1 eV below the usual search's lowest in 4 of those cases. In one its lowest site was 0.1 eV (3%) lower.", "Thicker or wider slabs of this sort weren't tried with an adatom."], "meanings": "An adsorption energy is from the clean slab and the free atom, and is negative where the atom binds. A barrier for hopping is the highest saddle on the lowest route that was found from the adatom's lowest site to a copy of it, less that site's energy. A structure counts as rearranged, and not as a site, if an atom of the slab has left its place, or if the adatom lies over 2 Å below where it would touch the slab from above (by covalent radii).", "doubts": ["Some of these results are doubtful; see the notes after them."], "energies_eV": {"barrier for hopping, in the easiest direction": {"r²SCAN+rVV10": 0.257, "rev-vdW-DF2": 0.227, "RPBE": 0.386}, "adsorption energy": {"r²SCAN+rVV10": -4.213, "rev-vdW-DF2": -3.974, "RPBE": -3.688}}, "agreement_between_methods": ["The barrier for hopping spans 0.159 eV among these 3 methods, or 55% of their mean size.", "The adsorption energy spans 0.525 eV among these 3 methods, or 13% of their mean size.", "They agree on the sign of each energy that more than one of them gives."], "rates_per_second": {"about": "At 25, 100, 250 and 400 °C, for crossing one copy of that saddle from the site that its barrier counts from, by transition-state theory with no tunnelling or recrossing. Every method takes r²SCAN+rVV10's prefactors, which treat the adatom alone, on a held slab, as a quantum harmonic oscillator. The prefactors haven't been checked against measurements, and an error of 0.1 eV in a barrier changes a rate 49-fold at 25 °C and 5.6-fold at 400 °C.", "hopping, in the easiest direction": {"prefactor": "2.2e12, 2.2e12, 2.1e12, 2.1e12 (from vibrations of 2.6, 2.6 and 12.4 THz at the site, and 4.3 and 9.5 THz across the saddle)", "r²SCAN+rVV10": "1.0e8, 7.3e8, 7.1e9, 2.5e10", "rev-vdW-DF2": "3.2e8, 1.9e9, 1.4e10, 4.2e10", "RPBE": "6.6e5, 1.3e7, 4.0e8, 2.7e9", "fastest_over_slowest": "4.9e2, 1.4e2, 34, 16"}}, "routes_in_r²SCAN+rVV10": {"barrier for hopping, in the easiest direction": "Routes of this height span the whole plane. On the corrected potential one of them has 1 move, of 3.0 Å, and advances by (0.0, 3.0) Å."}, "sites_and_saddles_in_r²SCAN+rVV10": {"lowest site": {"nearest_neighbours_A": "1 Ti at 2.13", "height_over_the_clean_slab's_outermost_atom_A": 2.53, "most_displaced_atom_of_the_slab": "Ti, by 0.56 Å", "adatom's_Bader_charge_e": -0.89, "adatom's_Hirshfeld_moment_muB": 0.0, "change_in_the_work_function_eV": 1.69, "atoms_around_the_adatom_A": "S 0.00 0.00 0.00; Ti 0.00 0.00 -2.13; N 1.50 -1.50 -2.59; N -1.50 -1.50 -2.59; N 1.50 1.50 -2.59; N -1.50 1.50 -2.59; Ti 0.00 -2.98 -2.67; Ti 2.98 0.00 -2.67; Ti -2.98 0.00 -2.67; Ti 0.00 2.98 -2.67"}, "saddle of the hop": {"energy_over_the_lowest_site_eV": 0.257, "nearest_neighbours_A": "1 Ti at 2.34, 1 Ti at 2.56", "height_over_the_clean_slab's_outermost_atom_A": 2.1, "most_displaced_atom_of_the_slab": "Ti, by 0.33 Å", "adatom's_Bader_charge_e": -0.98, "adatom's_Hirshfeld_moment_muB": 0.0, "change_in_the_work_function_eV": 1.42, "adatom's_rough_share_of_the_motion_along_the_path": 0.77, "atoms_around_the_adatom_A": "S 0.00 0.00 0.00; Ti 1.32 0.00 -1.93; Ti -1.55 0.00 -2.04; N -0.12 1.59 -2.28; N -0.12 -1.59 -2.28; N 2.86 1.49 -2.10; N 2.86 -1.49 -2.10; Ti 1.38 2.99 -2.26; Ti 1.38 -2.99 -2.26; N -3.09 1.49 -2.09; N -3.09 -1.49 -2.09; Ti -1.61 3.00 -2.26; Ti -1.61 -3.00 -2.26"}}, "in_the_other_searches": {"rev-vdW-DF2": {"lowest site": {"nearest_neighbours_A": "1 Ti at 2.14", "size_of_the_adatom's_moment_muB": 0.0}, "saddle of the easiest hop": {"nearest_neighbours_A": "1 Ti at 2.43, 1 Ti at 2.45", "size_of_the_adatom's_moment_muB": 0.0}}}, "clean_surface": {"work_function_eV": {"r²SCAN+rVV10": 2.79, "rev-vdW-DF2": 3.18, "RPBE": 2.71}, "top_layer's_d_band_centre_from_the_Fermi_level_eV": {"r²SCAN+rVV10": {"Ti": 0.83}}}, "free_atom": {"moment_muB": {"r²SCAN+rVV10": 2.0, "rev-vdW-DF2": 2.0, "RPBE": 2.0}}, "notes_on_the_results": {"doubts": ["At the saddle of the hop the curvature along the estimated path is +0.31 eV/Å² in rev-vdW-DF2, so it may be a shallow dip beside a slightly higher saddle.", "For the lowest site, the program warned in r²SCAN+rVV10 that some electron density remains in the middle of the vacuum.", "For the saddle of the hop and clean slab, the program warned in r²SCAN+rVV10 that it couldn't rule out a lower magnetic state.", "For the lowest site, the program warned in rev-vdW-DF2 that some electron density remains in the middle of the vacuum.", "For the lowest site and saddle of the hop, the program warned in RPBE that some electron density remains in the middle of the vacuum."]}, "run_times": ["r²SCAN+rVV10 relaxation of a clean slab (72 atoms): 568 s on 16 vCPUs (AMD EPYC).", "search for sites and paths on the learned potential PET-MAD-S v1.6.0 (73 atoms): 62 s on 8 vCPUs (Intel Xeon).", "r²SCAN+rVV10 single points that steer the search in the DFT code (73 atoms): 323 s on 16 vCPUs (Intel Xeon).", "search for sites and paths on the learned potential PET-MAD-S v1.6.0, corrected to the DFT points so far, 5 runs (73 atoms): 100 to 187 s each on 8 vCPUs (AMD EPYC).", "r²SCAN+rVV10 points that settle a minimum, and its search for lower states, in the DFT code (73 atoms): 1,103 s on 16 vCPUs (Intel Xeon 6975P-C).", "r²SCAN+rVV10 points that settle a saddle, and its search for lower states, in the DFT code (73 atoms): 2,215 s on 16 vCPUs (Intel Xeon Platinum 8375C).", "r²SCAN+rVV10 single point of a clean slab, with the search for lower states, in the DFT code (72 atoms): 603 s on 16 vCPUs (AMD EPYC).", "r²SCAN+rVV10 states of a free atom in the DFT code (1 atoms): 369 s on 8 vCPUs (AMD EPYC).", "r²SCAN+rVV10 single points for the adatom's vibrations in the DFT code, 2 runs (73 atoms): 267 to 562 s each on 16 vCPUs (Intel Xeon).", "rev-vdW-DF2 relaxation of a clean slab, 2 runs (72 atoms): 22 to 269 s each on 16 vCPUs (AMD EPYC).", "rev-vdW-DF2 single point of a clean slab, with the search for lower states, in the DFT code (72 atoms): 230 s on 16 vCPUs (AMD EPYC).", "rev-vdW-DF2 states of a free atom in the DFT code (1 atoms): 233 s on 8 vCPUs (AMD EPYC 9755).", "rev-vdW-DF2 points that settle a minimum, and its search for lower states, in the DFT code, 2 runs (73 atoms): 328 to 448 s each on 16 vCPUs (AMD EPYC, Intel Xeon).", "rev-vdW-DF2 points that settle a saddle, and its search for lower states, in the DFT code, 2 runs (73 atoms): 302 to 479 s each on 16 vCPUs (AMD EPYC).", "rev-vdW-DF2 single points that steer the search in the DFT code, 2 runs (73 atoms): 52 to 94 s each on 16 vCPUs (AMD EPYC, Intel Xeon).", "RPBE relaxation of a clean slab, 2 runs (72 atoms): 26 to 219 s each on 16 vCPUs (AMD EPYC).", "RPBE single point of a clean slab, with the search for lower states, in the DFT code (72 atoms): 207 s on 16 vCPUs (AMD EPYC).", "RPBE states of a free atom in the DFT code (1 atoms): 69 s on 8 vCPUs (AMD EPYC 9755).", "RPBE points that settle a minimum, and its search for lower states, in the DFT code (73 atoms): 284 s on 16 vCPUs (AMD EPYC).", "RPBE points that settle a saddle, and its search for lower states, in the DFT code (73 atoms): 1,309 s on 16 vCPUs (Intel Xeon)."]}